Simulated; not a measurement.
{"formula": "Eu2W3O12", "space_group": "C2/c", "property": "a calculation that gave no result", "of": "the electronic and static permittivities, Born charges and optical vibrations at Γ", "method": {"name": "the dielectric response, starting from the crystal as relaxed in r²SCAN0", "program": "our DFT code", "in_general": "Perturbation theory gives the electronic permittivity and, except in most magnets, the Born charges. Where it can't take the ground state's functional, another stands in. Harmonic vibrations give the ions' part. Against measurements, r²SCAN's electronic permittivity was typically 5% off (HSE06's 2%), at worst 31% high or 66% low, and the top frequency 3%. Across 120 crystals, r²SCAN's static permittivity was typically 4% off below 20, and 21% above. Our DFT code gives the electrons' response and force constants. A repeat uses VASP. Our own scripts take slopes where runs give only forces or Berry phases, impose symmetry and sum rules, find the modes, and apply Gonze and Lee's formulas."}, "notes": ["Its times may leave out other runs that it had begun."], "structure": {"cell": {"a": 7.657, "b": 11.385, "c": 11.414, "beta": 109.29}, "sites": [["Eu", "8f", 0.1645, 0.1232, 0.0931], ["W", "4e", 0, 0.8672, 0.25], ["W", "8f", 0.1451, 0.3931, 0.5522], ["O", "8f", 0.0552, 0.2841, 0.4431], ["O", "8f", 0.059, 0.4635, 0.9227], ["O", "8f", 0.1264, 0.2101, 0.8897], ["O", "8f", 0.1378, 0.0471, 0.4571], ["O", "8f", 0.1652, 0.0434, 0.7199], ["O", "8f", 0.223, 0.3207, 0.6974]], "relaxed_in": "r²SCAN0", "starting_structure": "a measured one from the Crystallography Open Database"}, "notes_on_the_results": {"notes": ["The electrons did not reach self-consistency."]}, "run_times": {"this_calculation": ["Our DFT code, r²SCAN single point, 3 runs (34 atoms, spin-polarised): from 44 s (24 k-points) to 2.4 min (96 k-points) on 16 vCPUs (AMD EPYC), summing to 5.1 min.", "Our DFT code, r²SCAN relaxation (34 atoms, 45 k-points, spin-polarised, 8 steps): 3.4 min on 16 vCPUs (AMD EPYC).", "Our DFT code, r²SCAN single point with band energies, 3 runs (34 atoms, 96 k-points, spin-polarised): from 1.8 min (bands at 10 k-points) to 2.4 min (bands at 118 k-points) on 16 vCPUs (AMD EPYC), summing to 6.5 min.", "Our DFT code, r²SCAN single point with Berry-phase polarisation, 15 runs (34 atoms, 144 k-points, spin-polarised): 5.8 to 21 min each on 16 vCPUs, summing to 3.8 h.", "Our DFT code, r²SCAN single point with Berry-phase polarisation, with its SCF unconverged, 19 runs (34 atoms, 144 k-points, spin-polarised): 11 to 50 min each on 16 vCPUs, summing to 6.2 h.", "Together these used 165 vCPU-hours."]}}